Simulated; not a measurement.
{"material": "amorphous SiO₂/largely crystalline HfO₂ with an oxide layer of U, at 3.6×10¹⁴ cations/cm²", "family": "thinner and thicker dipole layers between amorphous silica and largely crystalline hafnia", "design": {"dopant": "U", "codopant": null, "share": 50, "cations": 4}, "added_cations_1e14_per_cm2": {"U": 3.63}, "method": "Learned potentials made this structure. NEP89 quenched the two films, and PET-MAD relaxed them, and then, with every mass set to 25 u, melted the middle of the stack at 5000 K, held it at 3200 K for 4.5 ps, cooled it to 1400 K in 9 ps and then to 100 K, and relaxed it. r²SCAN at 500 eV (PAW, Γ point, dipole correction) then relaxed it for up to 12 steps, towards 0.12 eV/Å. Atoms tagged 0 stayed where the potentials put them, and those tagged 2 moved as one body. The undoped stacks' and crystalline oxides' values were calculated beforehand in the DFT code, with the same PAW files. A threshold shift is the vacuum step of a blank, which is the same stack with a layer of HfO₂, less this stack's. The blank's layer has as many cations as this one. What HSE06 adds to the blank is taken from a blank with eight. No cell was tested for whether bonds still join the silica to the hafnia.", "check_against_measurements": "At this dose the method failed its check. With La, Al and Y, mean shifts from the blank were 0.165 V off, where predicting no shift gives 0.166, though the three came out in the measured order. From the stack with no layer, which wasn't the check's zero, they were 0.05 V off. The measured values were interpolated or scaled from other doses, and the other elements and quantities are unchecked at this one. No measured shift was compared for U.", "limits": "There is no silicon channel, gate metal or fixed charge, and the layer was put at the interface by hand. The potentials have no explicit long-range electrostatics. PET-MAD's energies favour large dipoles more than r²SCAN's do, so it probably exaggerates differences between layers. The slab's free faces can set its gap. The melt's height is fixed by an assumed volume for each oxide, which the added thickness mostly repeats.", "note": "This is one small glass. Its step scatters from glass to glass by 0.6 to 1.2 V, depending on the layer, so only the mean of many is a prediction. A state's shares are as the DFT code divides it among the atoms, and another division would give other shares.", "zero_of_the_shifts": "The blank only adds HfO₂ to HfO₂, which should shift nothing, yet its vacuum step lies 0.21 ± 0.05 V from that of the stack with no layer, for an unknown cause. So the zero of these shifts is unsure by about that much, and those from the blank were mostly more negative than the measured ones.", "threshold_shift_of_all_cells_V": {"mean": -0.295, "standard_error": 0.068, "cells": 122, "mean_from_the_stack_with_no_layer": -0.094}, "r2SCAN": {"vacuum_step_hafnia_less_silica_eV": -1.639, "slab_gap_eV": 1.678, "highest_filled_state_shares": {"O": 0.94, "Si": 0.01, "Hf": 0.04, "U": 0.02}, "lowest_empty_state_shares": {"O": 0.12, "Si": 0.0, "Hf": 0.01, "U": 0.87}, "threshold_shift_V": 0.557, "largest_force_left_eV_per_angstrom": 0.118, "dopants": {"U": {"effective_coordination_number": 4.13, "oxygen_bond_angstrom": 1.996, "share_of_its_oxygens_on_Si": 0.2, "share_of_its_oxygens_on_Hf": 0.75}}, "Si_O_Si_bridges": 45, "oxygens_on_one_Si": 6, "O_O_bonds": 0}, "structure_from_the_learned_potentials": {"cell_angstrom": [10.5, 10.5, 29.0], "elements": "O O Si Si Si Si O Si O O O Si O O O O O O O O Si Si Si Si O O O O O O O Si O O O O O O Si O Si O O O Si Si Si Si O O Si Si Si O O O Si O O O O O O Si Si Si O O O O O O Hf O O O Hf O Hf O O Hf Hf O Hf O O O O Hf O Hf Hf O O O O O O O O O O O O O O O O Hf O O Hf Hf O Hf O O O O Hf Hf Hf O Hf Hf Hf Hf O O O O O O Hf O O O O Hf Hf O O Hf U U O O U O O O O O O O O O U O", "tags": "0100001111100111010100100100001000100110110110111110111110110001001100001121112222212221222111221122212121111112122221121212122112112221121121211111111111111111", "positions_angstrom": [[1.488, 1.186, 7.047], [3.363, 1.498, 9.758], [5.208, 3.607, 6.391], [2.001, 6.512, 8.612], [0.108, 1.765, 7.741], [2.524, 10.424, 6.821], [8.117, 10.356, 13.358], [6.905, 0.342, 12.361], [7.386, 7.753, 15.06], [4.359, 9.814, 10.629], [6.32, 2.528, 16.747], [10.142, 4.735, 8.041], [2.964, 9.984, 8.34], [8.796, 8.014, 10.588], [6.659, 1.945, 12.247], [1.231, 8.194, 12.151], [0.076, 7.246, 5.247], [8.896, 7.116, 13.112], [6.92, 10.474, 6.259], [9.924, 7.728, 15.738], [5.449, 0.636, 6.593], [6.545, 5.991, 6.532], [3.769, 4.716, 11.447], [3.738, 6.014, 6.256], [5.057, 3.62, 8.007], [4.499, 5.218, 10.073], [7.717, 6.801, 5.776], [5.443, 2.107, 5.914], [2.614, 6.814, 5.423], [1.752, 9.341, 5.889], [2.233, 7.223, 9.997], [5.653, 4.68, 9.07], [9.348, 0.839, 7.232], [1.266, 7.563, 7.616], [7.139, 10.155, 10.9], [9.539, 5.99, 7.22], [3.376, 6.123, 7.841], [0.626, 9.701, 14.174], [8.27, 4.037, 10.462], [9.103, 8.836, 6.362], [4.116, 10.202, 12.239], [0.333, 1.933, 9.282], [10.342, 3.314, 7.261], [0.038, 1.953, 15.125], [6.079, 3.248, 13.081], [9.23, 7.217, 6.176], [2.608, 1.928, 11.144], [1.774, 8.654, 13.608], [2.821, 5.9, 12.07], [9.074, 4.403, 9.146], [10.175, 1.56, 10.692], [4.172, 0.146, 9.218], [1.629, 6.814, 11.432], [6.727, 3.827, 9.993], [8.238, 5.426, 11.3], [0.166, 6.123, 11.289], [9.162, 6.728, 11.558], [7.96, 9.428, 8.456], [1.051, 1.532, 11.559], [9.573, 0.066, 10.456], [6.523, 4.466, 5.965], [3.907, 4.44, 5.828], [3.986, 0.092, 6.073], [8.375, 9.513, 10.066], [1.427, 7.761, 5.999], [8.323, 10.082, 7.03], [4.967, 4.196, 12.366], [1.853, 7.343, 14.522], [5.176, 6.732, 6.066], [1.083, 5.178, 8.652], [6.45, 5.825, 8.183], [5.37, 0.556, 8.213], [7.492, 1.746, 19.672], [7.313, 4.19, 13.467], [7.555, 4.319, 21.93], [2.034, 4.503, 15.851], [7.781, 5.674, 14.689], [9.319, 5.637, 20.194], [7.556, 8.1, 23.309], [0.56, 6.853, 21.728], [4.055, 4.324, 21.94], [5.806, 5.435, 22.214], [4.053, 8.103, 23.315], [2.007, 8.037, 19.597], [5.806, 0.191, 22.222], [0.555, 4.324, 21.94], [9.305, 1.554, 23.702], [5.78, 6.103, 20.096], [2.304, 1.559, 23.71], [4.055, 2.855, 23.333], [5.805, 1.556, 23.7], [0.568, 6.456, 19.486], [7.724, 6.705, 19.522], [2.508, 3.01, 19.813], [2.305, 9.251, 23.746], [2.305, 4.003, 23.753], [9.389, 10.162, 16.34], [0.612, 4.331, 18.86], [9.302, 3.999, 23.751], [0.558, 9.578, 21.93], [4.048, 1.606, 21.747], [4.287, 8.566, 18.619], [2.304, 6.808, 23.693], [0.508, 0.105, 18.392], [7.554, 1.601, 21.744], [5.692, 10.266, 16.219], [3.483, 1.191, 12.291], [7.49, 5.332, 18.208], [3.03, 1.24, 15.319], [5.842, 4.463, 17.598], [1.993, 9.704, 16.574], [4.043, 6.854, 21.729], [9.137, 9.715, 18.406], [0.557, 8.101, 23.314], [5.807, 9.247, 23.741], [2.305, 0.197, 22.227], [7.555, 9.574, 21.923], [2.463, 0.485, 20.117], [6.272, 5.176, 15.842], [4.053, 9.578, 21.93], [2.425, 9.674, 18.63], [0.555, 2.854, 23.334], [4.192, 1.925, 19.578], [9.306, 6.804, 23.682], [2.384, 4.381, 17.743], [9.305, 5.435, 22.214], [2.305, 5.441, 22.218], [3.93, 6.831, 19.599], [5.757, 0.425, 20.046], [5.808, 4.001, 23.752], [9.646, 7.867, 19.009], [4.049, 0.583, 18.054], [5.803, 6.807, 23.68], [0.557, 1.606, 21.747], [7.555, 2.852, 23.33], [2.396, 5.601, 20.114], [9.088, 0.268, 20.143], [9.304, 9.244, 23.74], [1.409, 2.322, 17.536], [0.814, 6.052, 15.642], [9.307, 0.191, 22.223], [9.548, 5.187, 15.3], [7.554, 6.847, 21.726], [5.828, 9.811, 18.126], [8.93, 8.892, 14.625], [0.939, 0.674, 15.954], [9.05, 2.701, 11.07], [7.529, 0.518, 18.124], [4.762, 1.65, 16.036], [7.245, 8.46, 18.558], [5.556, 10.183, 12.958], [5.266, 2.607, 14.308], [4.122, 5.6, 18.002], [3.214, 9.288, 13.218], [1.307, 6.331, 17.557], [4.037, 3.111, 17.642], [9.196, 2.71, 19.218], [2.701, 3.531, 11.196], [0.621, 2.341, 19.449], [5.93, 3.029, 19.452]]}, "structure_after_r2SCAN": {"cell_angstrom": [10.5, 10.5, 29.0], "elements": "O O Si Si Si Si O Si O O O Si O O O O O O O O Si Si Si Si O O O O O O O Si O O O O O O Si O Si O O O Si Si Si Si O O Si Si Si O O O Si O O O O O O Si Si Si O O O O O O Hf O O O Hf O Hf O O Hf Hf O Hf O O O O Hf O Hf Hf O O O O O O O O O O O O O O O O Hf O O Hf Hf O Hf O O O O Hf Hf Hf O Hf Hf Hf Hf O O O O O O Hf O O O O Hf Hf O O Hf U U O O U O O O O O O O O O U O", "tags": "0100001111100111010100100100001000100110110110111110111110110001001100001121112222212221222111221122212121111112122221121212122112112221121121211111111111111111", "positions_angstrom": [[1.488, 1.186, 7.047], [3.372, 1.486, 9.781], [5.208, 3.607, 6.391], [2.001, 6.512, 8.612], [0.108, 1.765, 7.741], [2.524, 10.424, 6.821], [8.184, 10.344, 13.441], [6.977, 0.326, 12.42], [7.567, 7.814, 15.162], [4.392, 9.804, 10.628], [6.481, 2.652, 16.912], [10.142, 4.735, 8.041], [2.964, 9.984, 8.34], [8.815, 8.008, 10.616], [6.741, 1.937, 12.336], [1.287, 8.116, 12.275], [0.076, 7.246, 5.247], [8.952, 7.122, 13.162], [6.92, 10.474, 6.259], [10.062, 7.737, 15.782], [5.449, 0.636, 6.593], [6.545, 5.991, 6.532], [3.808, 4.67, 11.483], [3.738, 6.014, 6.256], [5.057, 3.62, 8.007], [4.515, 5.189, 10.107], [7.717, 6.801, 5.776], [5.443, 2.107, 5.914], [2.614, 6.814, 5.423], [1.752, 9.341, 5.889], [2.22, 7.204, 10.019], [5.653, 4.68, 9.07], [9.348, 0.839, 7.232], [1.266, 7.563, 7.616], [7.205, 10.158, 10.95], [9.539, 5.99, 7.22], [3.376, 6.123, 7.841], [0.791, 9.686, 14.299], [8.283, 4.041, 10.467], [9.103, 8.836, 6.362], [4.173, 10.172, 12.244], [0.344, 1.946, 9.281], [10.342, 3.314, 7.261], [0.193, 1.929, 15.325], [6.15, 3.246, 13.148], [9.23, 7.217, 6.176], [2.623, 1.894, 11.172], [1.899, 8.599, 13.695], [2.856, 5.863, 12.093], [9.089, 4.429, 9.164], [10.191, 1.556, 10.682], [4.172, 0.146, 9.218], [1.657, 6.773, 11.466], [6.742, 3.834, 9.992], [8.256, 5.418, 11.338], [0.181, 6.116, 11.321], [9.18, 6.724, 11.591], [7.96, 9.428, 8.456], [1.061, 1.508, 11.559], [9.61, 0.053, 10.427], [6.523, 4.466, 5.965], [3.907, 4.44, 5.828], [3.986, 0.092, 6.073], [8.401, 9.503, 10.066], [1.427, 7.761, 5.999], [8.323, 10.082, 7.03], [4.999, 4.134, 12.416], [1.989, 7.317, 14.655], [5.176, 6.732, 6.066], [1.083, 5.178, 8.652], [6.45, 5.825, 8.183], [5.37, 0.556, 8.213], [7.742, 1.868, 19.868], [7.349, 4.231, 13.553], [7.793, 4.472, 22.121], [2.218, 4.568, 16.067], [7.919, 5.694, 14.76], [9.539, 5.776, 20.379], [7.794, 8.253, 23.5], [0.798, 7.006, 21.918], [4.293, 4.478, 22.13], [6.044, 5.589, 22.404], [4.291, 8.256, 23.506], [2.228, 8.152, 19.729], [6.044, 0.345, 22.412], [0.793, 4.477, 22.13], [9.543, 1.707, 23.893], [6.013, 6.213, 20.274], [2.542, 1.712, 23.9], [4.293, 3.008, 23.524], [6.043, 1.709, 23.89], [0.776, 6.584, 19.664], [7.952, 6.846, 19.705], [2.726, 3.147, 20.044], [2.543, 9.404, 23.937], [2.543, 4.157, 23.943], [9.596, 10.138, 16.477], [0.826, 4.421, 19.081], [9.54, 4.152, 23.942], [0.796, 9.731, 22.12], [4.286, 1.759, 21.937], [4.538, 8.727, 18.862], [2.542, 6.962, 23.884], [0.716, 0.233, 18.512], [7.792, 1.754, 21.935], [5.859, 10.451, 16.412], [3.496, 1.142, 12.317], [7.717, 5.503, 18.363], [3.166, 1.367, 15.502], [6.066, 4.615, 17.799], [2.236, 9.746, 16.763], [4.281, 7.007, 21.92], [9.339, 9.822, 18.573], [0.795, 8.254, 23.505], [6.045, 9.4, 23.932], [2.543, 0.35, 22.418], [7.793, 9.727, 22.114], [2.682, 0.611, 20.285], [6.471, 5.248, 16.007], [4.291, 9.731, 22.12], [2.684, 9.788, 18.809], [0.793, 3.007, 23.525], [4.432, 2.075, 19.789], [9.544, 6.957, 23.872], [2.6, 4.531, 17.962], [9.543, 5.588, 22.404], [2.543, 5.594, 22.409], [4.174, 6.967, 19.788], [6.001, 0.572, 20.235], [6.046, 4.154, 23.943], [9.856, 7.987, 19.177], [4.29, 0.74, 18.257], [6.041, 6.96, 23.871], [0.795, 1.759, 21.938], [7.793, 3.005, 23.521], [2.627, 5.737, 20.265], [9.328, 0.386, 20.316], [9.542, 9.398, 23.93], [1.673, 2.412, 17.759], [0.942, 6.046, 15.79], [9.545, 0.344, 22.413], [9.67, 5.186, 15.403], [7.791, 7.001, 21.916], [6.062, 9.977, 18.316], [9.096, 8.919, 14.687], [1.135, 0.682, 16.142], [9.063, 2.695, 11.065], [7.774, 0.671, 18.292], [4.906, 1.81, 16.225], [7.469, 8.61, 18.737], [5.612, 10.167, 12.967], [5.394, 2.598, 14.417], [4.34, 5.766, 18.163], [3.318, 9.224, 13.24], [1.404, 6.408, 17.703], [4.248, 3.259, 17.865], [9.44, 2.866, 19.492], [2.731, 3.494, 11.245], [0.862, 2.43, 19.628], [6.185, 3.16, 19.623]]}, "run_times": ["melt and quench of 2 cells with the learned potential PET-MAD, 64 runs (160 atoms): 1,976 to 4,891 s each on 4 vCPUs (AMD EPYC, Intel Xeon).", "r²SCAN relaxation, 128 runs (160 atoms): 357 to 4,882 s each on 16 vCPUs (AMD EPYC, Intel Xeon).", "HSE06 single point, 4 runs (160 atoms): 571 to 777 s each on 16 vCPUs (AMD EPYC)."]}